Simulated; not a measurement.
{"formula": "Ho2RhIn8", "space_group": "P4/mmm", "property": "Bader charges", "method": {"name": "r²SCAN, with Bader's analysis of the density", "program": "our DFT code", "known_error": "In our tests on ten compounds of lanthanides with 4f in the core, our DFT code's charge on the lanthanide was 0.03 to 0.08 e higher than VASP's, and no other element's differed by more."}, "notes": ["Sites are numbered by element in the order of the structure's list, and are given only where an element's atoms differ by 0.05 e or more.", "A Bader charge is not an oxidation state: in a salt it's usually smaller, and in an alloy it also counts how the atoms share the space.", "Our own script averages the atoms' charges, and gives any maximum of the density on a bond between two like atoms of a non-metal or metalloid to those atoms.", "Electrons between the atoms, as in an electride, count as an atom's unless the density has a maximum there.", "The remaining notes are on the crystal's structure and ground state.", "Ho is calculated as trivalent, with its 4f electrons held in the core, so their moment and levels are left out. Its PAW file is pslibrary's, regenerated with an added f projector that was set by agreement with VASP."], "values": {"mean_charges_e": {"Ho": 1.37, "Rh": -0.99, "In": -0.22}, "charges_of_unlike_sites_e": {"In1": -0.45, "In2": -0.48, "In3": 0.03}, "mean_basin_volumes_Å3": {"Ho": 17.9, "Rh": 21.2, "In": 24.7}}, "structure": {"cell": {"a": 4.605, "c": 12.014}, "sites": [["Ho", "2g", 0, 0, 0.3098], ["Rh", "1a", 0, 0, 0], ["In", "2e", 0, 0.5, 0.5], ["In", "2h", 0.5, 0.5, 0.3081], ["In", "4i", 0, 0.5, 0.1237]], "relaxed_in": "r²SCAN", "starting_structure": "a calculated one from the Open Quantum Materials Database"}, "ground_state": {"method": "r²SCAN", "program": "our DFT code", "energy_above_hull_meV_per_atom": 0, "magnetic_order_without_4f_moments": "none"}, "run_times": {"this_property": ["Our DFT code, r²SCAN single point with Bader charges (11 atoms, 384 k-points): 38 s on 4 vCPUs (AMD EPYC)."]}}